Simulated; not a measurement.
{"formula": "RuRhPd", "space_group": "P4/nmm", "property": "orbital make-up of the electronic states", "method": {"name": "r²SCAN, with Löwdin's projections of the states", "program": "our DFT code", "known_error": "In our tests on 61 crystals, our DFT code and VASP agreed within 0.05 eV on a centre and 1 point on a share nine times in ten, but another choice of orbitals often changes a share by 10 to 60% of itself, and typically moves a centre by 0.1 eV, or by 0.3 for an early metal's d and 0.7 for a metal's p."}, "notes": ["Our DFT code projects the states on free atoms' orbitals, made orthogonal by Löwdin's method, and our own script averages over energy, so counts and shares are approximate.", "A shell's centre is the mean energy of the middle 80% of its filled states, over all its element's atoms, and its marks are the means around their 10% and 90% points. Its count includes its share of the bonds, so a formally empty shell has one too.", "Energies are from the Fermi level, and states are counted down to −12 eV. A shell may have gaps between its marks, so its centre is a mean and needn't be a level. Weight in a distant band can pull a mark far out, and the centre too.", "Densities of states are of both spins, and are converged to about 5%, except beside narrow peaks and in dips. Those at the Fermi level are averaged over about 0.1 eV, so beside a steep edge they take in its tail.", "The rest of the states lies in shells that aren't named, such as most elements' outer s, or in no orbital, as between the atoms. Most metals' empty p shells aren't projected on, so their neighbours' counts and shares take in part of that weight."], "values": {"filled_shells": {"Ru 4d": {"electrons_per_atom": 7.1, "centre_eV": -3.22, "lower_mark_eV": -5.6, "upper_mark_eV": -0.7}, "Rh 4d": {"electrons_per_atom": 8.2, "centre_eV": -2.97, "lower_mark_eV": -5.3, "upper_mark_eV": -0.6}, "Pd 4d": {"electrons_per_atom": 9.2, "centre_eV": -2.85, "lower_mark_eV": -5.0, "upper_mark_eV": -0.8}}, "states_at_the_fermi_level_per_eV_per_atom": 1.15, "mean_states_per_eV_per_atom_in_ranges_from_the_fermi_level": {"−1.5 to 0 eV": 1.33, "−0.3 to 0 eV": 1.22, "0 to 0.3 eV": 1.1, "0 to 1.5 eV": 0.98}, "shares_at_the_fermi_level_percent": {"Rh 4d": 40, "Pd 4d": 28, "Ru 4d": 26, "the rest": 6}, "states_at_the_fermi_level_per_eV_per_atom_of_its_element": {"Ru 4d": 0.9, "Rh 4d": 1.39, "Pd 4d": 0.95}}, "structure": {"origin_choice": 2, "cell": {"a": 2.692, "c": 11.626}, "sites": [["Ru", "2c", 0.25, 0.25, 0.081], ["Rh", "2c", 0.25, 0.25, 0.7607], ["Pd", "2c", 0.25, 0.25, 0.4111]], "relaxed_in": "r²SCAN", "starting_structure": "a calculated one from the Alexandria database"}, "ground_state": {"method": "r²SCAN", "program": "our DFT code", "energy_above_hull_meV_per_atom": 43, "magnetic_order": "none"}, "notes_on_the_results": {"notes": ["Within 1.5 eV of the Fermi level the density of states, per eV and atom and averaged over about 0.1 eV, is highest (1.58) at −1.20 eV. Within 1.5 eV of the Fermi level it is lowest (0.81) at the upper end of that range."]}, "run_times": {"this_property": ["Our DFT code, r²SCAN single point with density of states (6 atoms, 507 k-points, 3,456-point k-mesh for the density of states): 33 s on 4 vCPUs (AMD EPYC)."]}}